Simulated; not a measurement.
{"material": "amorphous Hf₇₈La₂₂ oxynitride with 44% N", "nominal_atomic_percent": {"Hf": 30.6, "La": 8.63, "N": 26.74, "O": 34.03}, "how_its_cells_were_made": "The learned potential PET-MAD-S 1.6 cooled 6 melts of about 100 atoms (starting temperature 4100 to 4500 K) at 91 to 99 K/ps, with its pressure corrected to DFT's, to 45% of their starting temperature, and then to 300 K in a few ps. VASP, in r²SCAN+rVV10 without spin, then relaxed each glass's atoms and volume at 0 K. Springs kept the hot anions from pairing. So fast a quench leaves more disorder than a real glass has, and the composition may really crystallise or unmix.", "cell": "Number 5 of 6. One cell's values scatter about the glass's.", "atoms_in_the_cell": {"Hf": 30, "La": 8, "N": 26, "O": 33}, "structure": {"method": "A learned potential's quench, last relaxed in r²SCAN+rVV10 by our DFT code.", "cubic_cell_side_angstrom": 11.135, "positions_angstrom": {"Hf": [[4.78, 3.68, 10.55], [10.32, 6.78, 5.06], [3.37, 5.7, 1.79], [8.98, 9.97, 2.19], [5.94, 0.64, 3.66], [9.53, 6.76, 1.9], [9.51, 1.07, 10.34], [6.33, 4.36, 1.98], [10.36, 3.74, 7.67], [3.17, 0.85, 5.08], [8.6, 1.84, 2.26], [3.58, 3.59, 7.74], [6.29, 6.68, 4.55], [4.53, 9.27, 2.48], [2.98, 6.46, 4.69], [1.14, 10.81, 0.57], [3.56, 1.65, 1.73], [4.62, 6.25, 7.56], [1.54, 7.42, 7.3], [8.24, 6.73, 7.5], [1.66, 3.71, 5.26], [1.62, 2.58, 10.38], [3.97, 0.74, 9.12], [6.59, 7.42, 1.35], [8.9, 4.07, 4.54], [5.2, 3.51, 4.93], [0.09, 0.88, 4.05], [1.07, 5.69, 10.45], [10.55, 8.6, 9.29], [8.31, 0.73, 5.62]], "La": [[3.44, 8.54, 10.28], [5.22, 9.59, 6.72], [0.81, 0.32, 7.54], [1.26, 8.97, 3.39], [7.31, 9.63, 10.16], [0.44, 3.81, 2.2], [8.89, 4.58, 10.58], [7.04, 3.08, 7.76]], "N": [[3.3, 7.61, 2.92], [9.99, 2.52, 3.56], [8.04, 0.15, 3.61], [2.68, 5.45, 6.6], [8.38, 0.17, 0.72], [6.28, 8.18, 3.18], [4.59, 10.49, 4.43], [8.66, 4.93, 8.21], [1.2, 7.44, 5.2], [5.24, 5.2, 3.64], [0.6, 6.92, 8.98], [10.67, 5.77, 0.61], [1.72, 2.08, 3.91], [8.42, 8.36, 1.01], [10.92, 10.8, 2.37], [0.31, 3.94, 9.44], [7.31, 3.08, 3.28], [7.85, 5.67, 1.65], [2.21, 4.95, 3.51], [3.44, 2.84, 5.83], [5.05, 2.5, 8.74], [8.14, 6.07, 5.3], [4.02, 5.09, 9.19], [5.31, 8.81, 0.58], [5.51, 4.57, 6.65], [3.68, 1.93, 10.86]], "O": [[3.41, 0.18, 7.06], [5.23, 10.29, 9.07], [1.54, 10.76, 5.0], [9.96, 7.56, 6.84], [10.1, 5.39, 3.42], [5.17, 0.32, 1.86], [0.73, 9.26, 7.85], [9.49, 10.48, 9.26], [10.07, 8.13, 3.42], [3.39, 7.98, 7.91], [8.67, 7.8, 9.25], [10.75, 4.82, 5.84], [6.31, 7.43, 7.76], [9.13, 2.32, 8.85], [6.72, 3.58, 11.13], [2.15, 4.24, 0.47], [2.46, 6.81, 0.38], [4.43, 2.0, 3.65], [0.3, 9.15, 11.02], [10.23, 0.33, 5.78], [2.71, 10.31, 1.76], [6.36, 1.82, 5.5], [7.34, 10.6, 6.69], [0.34, 0.94, 10.18], [8.82, 2.8, 6.15], [9.66, 2.64, 0.66], [4.71, 7.33, 5.62], [2.53, 10.67, 10.07], [4.39, 3.56, 1.56], [5.19, 5.83, 0.83], [0.58, 2.58, 6.63], [1.52, 1.69, 1.17], [2.35, 2.09, 8.56]]}}, "density": {"method": "The volume that VASP's r²SCAN+rVV10 gave after the learned potential's quench.", "known_error": "It was 4% from the measured density (root mean square) in 45 oxide glasses and dense films.", "g_per_cm3": 8.85}, "thermal_conductivity": {"method": "Calculated by the harmonic theory of Allen and Feldman, in r²SCAN+rVV10 without spin, by our plane-wave PAW DFT code. That relaxed the cell's atoms again at its volume, to 0.003 eV/Å, and found its force constants by perturbation theory, at 500 eV and Γ. They were interpolated to 4×4×4 wavevectors, with the long-ranged forces of the Born charges. A mode's diffusivity sums its couplings to the others by the heat flux, and we gave that sum's delta function a Gaussian's standard deviation of 1.1 meV, which is four spacings of the lower half of the modes. The modes have Bose–Einstein statistics, and the structure is frozen at every temperature. Anharmonicity, the long free paths of sound waves, any electrons' heat and a film's interfaces are left out.", "known_error": "It usually reads low, and it failed its check on films. For about 55 bulk oxide glasses at room temperature, it gave a median 0.8 of the measured value, and 0.65 to 1.1 for eight in ten. About a quarter of those were measured as diffusivities, which we multiplied by our own heat capacities. For 19 oxide and nitride films the median was 0.8 too, but that range was 0.5 to 1.6, and it predicted the changes between one laboratory's films no better than assuming none. In–Zn and In–Ga–Zn oxides read 0.45 to 0.75, and no oxide of Hf or Zr could be checked. Other temperatures are nearly unchecked, and the cold values can be much lower still, as Si₃N₄'s was at 100 K.", "cautions": ["Some of these results are doubtful; see the notes after them."], "at_300_k_w_per_m_k": 0.742, "along_x_y_and_z_at_300_k_w_per_m_k": [0.759, 0.704, 0.762], "by_temperature_w_per_m_k": {"100 K": 0.403, "150 K": 0.529, "200 K": 0.624, "250 K": 0.693, "300 K": 0.742, "400 K": 0.803, "500 K": 0.836, "600 K": 0.856}, "notes_on_the_results": {"cautions": ["In this cell, some interpolated modes away from Γ are imaginary, and are left out."]}}, "dielectric_response": {"method": "Perturbation theory in r²SCAN+rVV10 by our DFT code, on a shifted 2×2×2 mesh, with the ions' part from the harmonic modes at Γ. One soft mode can dominate that part in a cell.", "known_error": "These weren't themselves checked against measurements. In 356 oxide cells both constants were a median 2% above those of a method in VASP, whose static constant erred by about 25% against measured oxides. That one was 1.6 to 1.8 times too high for five of nine films with much La or Zr, and only 0.4 to 0.6 of the four highest measured constants, those of Nb₂O₅, SrTa₂O₆, LaLuO₃ and a bismuth borate.", "electronic_dielectric_constant": 5.54, "static_dielectric_constant": 25.5, "mean_born_charges_e": {"Hf": 4.65, "La": 4.36, "N": -3.27, "O": -2.7}}, "run_times": ["r²SCAN+rVV10 relaxation, perturbation theory with a field and Allen–Feldman sums in our DFT code (97 atoms): 1,062 s on 16 vCPUs (AMD EPYC)."]}